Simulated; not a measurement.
{"formula": "Y3Zn11", "space_group": "Immm", "property": "electron–phonon coupling and superconductivity", "method": {"name": "Harmonic phonons and their coupling to the electrons by linear response in r²SCAN, without spin–orbit coupling, and then the isotropic Eliashberg equations, with an assumed μ* of 0.13, the conventional value (arXiv:cond-mat/9604124), which we take at the phonons' root mean square energy", "program": "dft", "known_error": "In our tests on 39 superconductors it gave 0.3 to 5.5 times the measured transition temperature, and typically 1.3 times, on 20 its λ was typically 1.5 times the value inferred from experiment, and a few metals that hardly superconduct, or don't, got transitions of up to 12 K."}, "notes": ["The mesh of phonons stands for a supercell 13 Å wide. The electrons' smearing of 0.4 eV, with which the phonons were calculated, can hide a weak charge-density wave. For the sums over the Fermi surface, the phonons and their coupling were interpolated onto a much denser mesh.", "Our own script gets the gap at 0 K, which is Δ and not 2Δ, from the isotropic transition by Mitrović's fit, the coherence length from that gap, and the penetration depth from λ and the plasma energy, as means over directions for a crystal without defects."], "caution": "Some of these results are doubtful; see the notes after them.", "values": {"electron_phonon_coupling_lambda": 0.45, "lambda_by_the_element_that_moves": {"Y": 0.1, "Zn": 0.35}, "three_lowest_branches_share_of_lambda_percent": 24, "most_strongly_coupled_share_of_the_zone_that_gives_half_of_lambda_percent": 47, "superconducting_temperature_K": 0.49, "superconducting_temperature_at_other_mu_star_K": {"0.10": 0.97, "0.16": 0.21}, "superconducting_temperature_anisotropic_K": 0.51, "superconducting_temperature_by_mcmillans_formula_K": 0.58, "superconducting_temperature_by_allen_and_dynes_formula_K": 0.59, "superconducting_gap_meV": 0.075, "london_penetration_depth_nm": 56, "coherence_length_nm": 1000, "sommerfeld_coefficient_with_phonon_enhancement_mJ_per_K2_per_mol_of_formula_units": 20, "states_of_both_spins_at_fermi_level_per_eV_per_atom": 0.41, "plasma_energy_eV": 4.2, "root_mean_square_fermi_speed_1e6_m_per_s": 0.54, "coupling_weighted_logarithmic_mean_phonon_energy_meV": 12, "coupling_weighted_root_mean_square_phonon_energy_meV": 15, "lambda_times_mean_square_phonon_energy_meV2": 96, "phonon_energy_below_which_half_of_lambda_lies_meV": 12, "highest_phonon_energy_meV": 30}, "structure": {"cell": {"a": 4.33, "b": 8.804, "c": 12.794}, "sites": [["Y", "2a", 0, 0, 0], ["Y", "4i", 0, 0, 0.2936], ["Zn", "2d", 0.5, 0, 0.5], ["Zn", "4h", 0, 0.1829, 0.5], ["Zn", "8l", 0, 0.2815, 0.139], ["Zn", "8l", 0, 0.3598, 0.3428]], "relaxed_in": "r²SCAN", "starting_structure": "a calculated one from the Materials Project"}, "ground_state": {"method": "r²SCAN", "program": "dft", "energy_above_hull_meV_per_atom": 0, "magnetic_order": "none"}, "notes_on_the_results": {"notes": ["The anisotropic transition temperature is from equations that let the gap vary over the Fermi surface, and follow the density of states away from the Fermi level. At a quarter of that temperature, the middle 90% of the states at the Fermi level have gaps of 0.061 to 0.088 meV, a spread of 35% of their mean. With a transition under 1 K, that spread is unsure, and isn't among the values.", "With an eighth of the points on the mesh for the Fermi surface, λ comes out within 1%, and the transition within 0.1 K. The full mesh's density of states is within 3% of the converged one. The phonons' own mesh wasn't refined. The phonons were calculated directly at none of the wavevectors that would double the primitive cell, so an instability there could be missed."]}, "run_times": {"this_property": ["r²SCAN single point (14 atoms, 48 k-points): 9 s on 4 vCPUs (AMD EPYC).", "r²SCAN single point (14 atoms, 400 k-points): 10 s on 16 vCPUs (AMD EPYC).", "r²SCAN relaxation (14 atoms, 144 k-points, 2 steps): 7 s on 16 vCPUs (AMD EPYC).", "r²SCAN DFPT electron–phonon coupling with its ground state, Boltzmann resistivity and Eliashberg equations (14 atoms, 243 k-points, 9-point q-mesh, 4,608-point fine k- and q-mesh): 78 min on 60 vCPUs (Intel Xeon).", "Together these used 78 vCPU-hours."]}}